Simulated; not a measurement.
{"step": "Al(C2H5)Cl2* → Al(C2H5)Cl* + Cl*", "face": "NiAl(100)", "about": "Part of a network of reactions for the thermal atomic layer deposition of NiAl on itself. The slab was cut from the crystal at rev-vdW-DF2's lattice (a = 2.881 Å), and is 8.6 Å thick, with its lowest 57% of atoms held and Al outermost. In rev-vdW-DF2 its surface energy is 26% above that of the lowest face that was tried, (110), at chemical potentials midway between those of the film's equilibria with its two neighbouring solids. In rev-vdW-DF2's tests of this slab with Cl, CO and an adatom, a finer k-mesh than the energies' moved an energy of adsorption by up to 0.02 eV (1.4%), a wider cell (where the site was the same) by 0.007 eV (0.4%), and more held layers by 0.03 eV (1.9%), where the percentages are of those energies' mean size.", "method": "Plane-wave PAW DFT in our DFT code. rev-vdW-DF2 made the structures and vibrations, from starts that learned potentials proposed, and r²SCAN+rVV10, optB88-vdW and RPBE are single points on those structures. optB88-vdW is close kin to rev-vdW-DF2, so their agreement shows little, and RPBE has no dispersion, so it binds large fragments too weakly. A star marks what is adsorbed. Each fragment is alone in its cell on a clean face, where a film that grows is crowded and rough. Energies are electronic, with no zero-point energy unless they say so. The slab is Al48Ni36, with its lowest 48 atoms held, in a cell of 1.00 nm² by 27.5 Å, with a dipole correction. Its k-mesh is 2×2 shifted for structures and 3×3 shifted for energies, which are extrapolated from a Gaussian smearing of 0.2 eV. Each energy had a search for lower electronic states. rev-vdW-DF2's also tested for a magnet, and the other methods have spin only where it found one. Wavenumbers are with the slab held still, so by the reduced mass the stretch of a bond to one of its atoms is too low, by up to about half where that atom is much the lighter. Reactants and products are each at their lowest found, and apart, from runs that aren't among those timed here. Free molecules and solids were relaxed in rev-vdW-DF2 too, in cells and meshes of their own, and each method has one cutoff for them and the slab. Atoms count as bonded within 1.22 times the sum of their covalent radii plus 0.1 Å, and hollows of different stacking aren't told apart.", "search": "The learned potential PET-MAD began 18 scans and 40 guesses with the bonds half made, and refined the lowest, which it also tried at 24 other places. Another learned potential climbed from 32 copies of the lowest tops. DFT tried 4 of the lowest paths, and a lower one may exist. Moves between sites and conformers are taken to be faster than the step. One calculator jumped between all these structures, which is the likely cause of any warning on its trajectory's energy.", "known_errors": ["Against 15 barriers of small molecules on Ru, Rh, Ir and NiAl, derived from measurements (three are those of functionals that match molecular beams, one of them RPBE), the mean absolute error was 0.41 eV (46% of the mean size) in rev-vdW-DF2, 0.50 (55%) in r²SCAN+rVV10, 0.35 (39%) in optB88-vdW and 0.16 (18%) in RPBE. On average rev-vdW-DF2 put the 7 from the gas 0.56 eV (77%) too low, the 5 splittings on the surface 0.29 eV (31%) too low and the 3 recombinations 0.28 eV (22%) too high. In rev-vdW-DF2, 29 differences between them of over 0.2 eV (0.87 on average) were 58% off, and 86% had the right sign. So rev-vdW-DF2 missed our pass mark (0.2 eV and 25%, with differences under 50% off and 85% right in sign). RPBE met it. Trends between faces are barely tested. No measured case had a halogen, a precursor or a large ligand, or was on Mo or a silicide.", "In all 26 whole reactions that were checked against tabulated enthalpies (of metal halides, carbonyls and RuO₄), all four methods put the way from the gaseous precursor to the film too far uphill, by a mean 1.6 to 1.9 eV a molecule (47% to 57% of the mean size). Their spread doesn't show this error, and how it's shared among the steps is unknown.", "A random 162 steps were searched again on PET-MAD alone, about three times as hard and from another seed. In rev-vdW-DF2 its top was over 0.1 eV lower (about 14% of a typical barrier) in 24, and that much higher in 11. Only 10 of the lower ones were converged saddles that lead to the products, and those were at most 0.5 eV lower.", "As a test of the program alone, VASP made r²SCAN+rVV10 single points on the same structures for 1099 steps of smaller fragments without spin. Its barriers differed from our DFT code's by a mean 0.004 eV (0.6% of their mean size), and by at most 0.03."], "outcome": "The top is a saddle that was converged on DFT's forces, with a negative curvature along its mode. DFT relaxations from its two sides gave the structures before and after it. Those could stop at 0.05 eV/Å, so either may be a shelf and no true minimum.", "top_above_the_reactants_eV": {"rev-vdW-DF2": 0.23, "r²SCAN+rVV10": 0.3, "optB88-vdW": 0.23, "RPBE": 0.21, "range": "0.09 eV, 37% of their mean size (0.07 eV without RPBE)"}, "top_above_the_free_molecule_eV": {"rev-vdW-DF2": -2.38, "r²SCAN+rVV10": -2.49, "optB88-vdW": -2.47, "RPBE": -1.48, "range": "1.01 eV, 46% of their mean size (0.11 eV without RPBE)", "signs": "agree"}, "reaction_energy_eV": {"rev-vdW-DF2": 0.02, "r²SCAN+rVV10": 0.03, "optB88-vdW": 0.05, "RPBE": -0.03, "range": "0.08 eV, of values near zero (0.03 eV without RPBE)", "signs": "too near zero to tell"}, "rates": {"about": "By transition-state theory, at kT/h over the highest in free energy of the top and the two sides, with no tunnelling, diffusion or count of equivalent paths. Where two fragments meet, a constant is per site, and is to be multiplied by both coverages. The adsorbate's atoms vibrate harmonically on a rigid slab, with imaginary modes and those under 50 cm⁻¹ raised to that, which understates the entropy of what is loosely bound.", "°C": [200, 300, 400], "forward": {"rev-vdW-DF2_zero_point_change_to_the_top_eV": -0.02, "rev-vdW-DF2_prefactor_over_the_top_at_300_°C_per_s": "8.5e+12", "log10_rate_constant_per_s": {"rev-vdW-DF2": [10.6, 11.0, 11.3], "r²SCAN+rVV10": [9.9, 10.5, 10.9], "optB88-vdW": [10.7, 11.1, 11.4], "RPBE": [10.8, 11.2, 11.5], "range": [0.9, 0.7, 0.6], "range_without_RPBE": [0.8, 0.6, 0.5]}}, "backward": {"rev-vdW-DF2_zero_point_change_to_the_top_eV": 0.0, "rev-vdW-DF2_prefactor_over_the_top_at_300_°C_per_s": "4.1e+12", "log10_rate_constant_per_s": {"rev-vdW-DF2": [10.3, 10.7, 11.0], "r²SCAN+rVV10": [9.8, 10.3, 10.7], "optB88-vdW": [10.7, 11.1, 11.3], "RPBE": [10.0, 10.5, 10.8], "range": [0.9, 0.8, 0.6], "range_without_RPBE": [0.9, 0.8, 0.6]}}, "from_the_gas": {"about": "Of an ideal gas that is trapped at every collision, and then either leaves or takes this step, on 15 sites a nm².", "collisions_per_site_and_s_at_10_Pa": [7200.0, 6500.0, 6000.0], "log10_chance_per_collision": {"rev-vdW-DF2": [0.0, 0.0, 0.0], "r²SCAN+rVV10": [0.0, 0.0, 0.0], "optB88-vdW": [0.0, 0.0, 0.0], "RPBE": [0.0, 0.0, 0.0], "range": [0.0, 0.0, 0.0], "range_without_RPBE": [0.0, 0.0, 0.0]}}}, "in_rev-vdW-DF2": {"apart": {"Al(C2H5)Cl2*": "Al to 1 Al; Cl to 1 Al (×2)", "Al(C2H5)Cl*": "Al to 2 Al; Cl to 1 Al", "Cl*": "Cl to 2 Al"}, "along_the_path": {"before": {"eV_against_the_top_on_the_structures_mesh": -0.24, "parting_Al1–Cl9_Å": 2.4, "bonded": "Al to 1 Al; Cl to 1 Al (×2)"}, "top": {"eV_against_the_top_on_the_structures_mesh": 0.0, "parting_Al1–Cl9_Å": 3.24, "bonded": "Al to 1 Al; Cl to 1 Al (×2)"}, "after": {"eV_against_the_top_on_the_structures_mesh": -0.13, "parting_Al1–Cl9_Å": 4.25, "bonded": "Al to 2 Al; Cl to 1 Al (×2)"}}, "at_the_top": {"bonds_to_the_slab_Å": {"Al1–Al(s)": [2.5], "Cl9–Al(s)": [2.22], "Cl10–Al(s)": [2.36]}, "own_bonds_Å": {"Al1–C2": 1.97, "C2–C5": 1.54, "Al1–Cl10": 2.36}, "bader_charge_e": -1.47, "bader_charges_e": {"Al1": 0.96, "C2": -0.67, "C5": 0.03, "Cl9": -0.85, "Cl10": -0.89}, "work_function_eV": {"clean": 4.22, "with_it": 4.34}, "largest_move_of_a_slab_atom_Å": 0.12, "wavenumbers_cm-1": "86i 21 51 61 70 74 83 92 187 202 211 240 269 315 581 610 896 930 980 1161 1209 1364 1390 1442 1455 2920 2923 2959 2980 2985", "structure_Å": "Al1 0.00 0.00 2.36; C2 -0.34 0.60 4.20; H3 0.56 1.11 4.58; H4 -0.46 -0.30 4.83; C5 -1.57 1.51 4.29; H6 -1.76 1.84 5.33; H7 -2.48 1.00 3.94; H8 -1.46 2.42 3.68; Cl9 -2.10 -2.47 2.33; Cl10 1.72 -1.61 2.37; Al(s) -0.69 -0.09 -0.05; Al(s) -2.21 -2.53 0.11; Al(s) 1.70 -1.75 0.02"}}, "notes": ["No barrier was sought between the gas and its adsorbed state."], "run_times": ["a search for a fragment's poses with the learned potential PET-MAD (94 atoms): 771 s on 16 vCPUs (Intel Xeon).", "a search for a step's saddles with the learned potential PET-MAD (94 atoms): 687 s on 16 vCPUs (AMD EPYC).", "rev-vdW-DF2 search for a saddle and its ends in our DFT code, with the learned potential PET-MAD choosing the steps, 2 runs (94 atoms): 450 to 659 s each on 16 vCPUs (AMD EPYC, Intel Xeon).", "rev-vdW-DF2 relaxation of a slab in our DFT code (84 atoms): 53 s on 16 vCPUs (Intel Xeon).", "rev-vdW-DF2 single point on a slab in our DFT code, with a search for lower electronic states, 3 runs (84 to 94 atoms): 37 to 337 s each on 16 vCPUs (AMD EPYC, Intel Xeon).", "r²SCAN+rVV10 single point on a slab in our DFT code, with a search for lower electronic states, 2 runs (84 to 94 atoms): 130 to 154 s each on 16 vCPUs (AMD EPYC).", "optB88-vdW single point on a slab in our DFT code, with a search for lower electronic states, 2 runs (84 to 94 atoms): 73 to 77 s each on 16 vCPUs (Intel Xeon).", "RPBE single point on a slab in our DFT code, with a search for lower electronic states, 2 runs (84 to 94 atoms): 44 to 46 s each on 16 vCPUs (AMD EPYC, Intel Xeon).", "searches for saddles and their ends with a learned potential, and not DFT (94 atoms): 15 s on one shared H100.", "rev-vdW-DF2 force constants of an adsorbate by finite differences in our DFT code, 2 runs (94 atoms): 366 to 1,768 s each on 16 vCPUs (AMD EPYC, Intel Xeon)."]}